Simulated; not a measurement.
{"formula": "As2Se2S", "space_group": "R3m", "property": "Seebeck coefficient against doping and temperature", "of": {"carriers": "electrons"}, "method": {"name": "Boltzmann equation at a constant relaxation time, on r²SCAN's bands with spin–orbit coupling and without rVV10", "program": "The DFT code and BoltzTraP2 26.3.1", "known_error": "In our tests on 18 doped crystals with gaps under 1 eV in r²SCAN, it missed 76 measured coefficients by 24 μV/K in the median, and nine in ten by under 100. Our checks add no k-points between the lines that a note describes, so a value can occasionally be off by several times what they show, above all where many bands cross near an edge, as in a supercell."}, "notes": ["Each mass is that of one parabolic band with as many electrons and the same conductivity or Seebeck coefficient. Those are of the electrons alone, and count the undoped crystal's own among them.", "The values without an axis are for grains of all orientations side by side.", "While one sign of carrier conducts, the coefficient depends on how the relaxation time changes with energy, and not on its length. The second set of values has scattering in proportion to the density of states, which in doped crystals missed measurements by more, nearly always falling short, and sometimes had the wrong sign.", "Doping only moves the Fermi level in the static crystal's bands, which is crude at 10²¹ per cm³. Phonon drag and polarons are left out, and whether the crystal can be so doped or so heated isn't calculated."], "caution": "Some of these results are doubtful; see the notes after them.", "structure": {"cell": {"a": 3.719, "c": 27.732}, "sites": [["As", "3a", 0, 0, 0], ["As", "3a", 0, 0, 0.2053], ["Se", "3a", 0, 0, 0.3865], ["Se", "3a", 0, 0, 0.602], ["S", "3a", 0, 0, 0.8248]], "relaxed_in": "r²SCAN+rVV10", "starting_structure": "a calculated one from the Open Quantum Materials Database"}, "values": {"net_doping_per_cm3": [1e+18, 1e+19, 1e+20, 1e+21], "seebeck_coefficient_microvolt_per_K": {"300 K": [-432, -253, -116, -65], "600 K": [-561, -375, -198, -109], "900 K": [-211, -422, -274, -143]}, "seebeck_coefficient_with_scattering_by_density_of_states_microvolt_per_K": {"300 K": [-317, -132, -42, -19], "600 K": [-445, -254, -100, -32], "900 K": [-355, -324, -158, -53]}, "seebeck_coefficient_by_axis_microvolt_per_K": {"a": {"300 K": [-430, -251, -116, -62], "600 K": [-561, -373, -196, -105], "900 K": [-266, -425, -270, -139]}, "c": {"300 K": [-457, -279, -125, -86], "600 K": [-561, -404, -225, -138], "900 K": [103, -393, -315, -173]}}, "conductivity_over_relaxation_time_1e18_per_ohm_m_s": {"300 K": [0.096, 0.94, 8.1, 50], "600 K": [0.077, 0.75, 6.8, 52], "900 K": [0.25, 0.68, 6.1, 52]}, "conductivity_over_relaxation_time_by_axis_1e18_per_ohm_m_s": {"a": {"300 K": [0.14, 1.3, 11, 67], "600 K": [0.11, 1.0, 9.3, 69], "900 K": [0.32, 0.93, 8.2, 68]}, "c": {"300 K": [0.018, 0.18, 1.9, 16], "600 K": [0.018, 0.17, 1.7, 18], "900 K": [0.11, 0.2, 1.7, 19]}}, "undoped_seebeck_coefficient_microvolt_per_K": {"600 K": -147, "900 K": -108}, "undoped_seebeck_coefficient_with_scattering_by_density_of_states_microvolt_per_K": {"600 K": -515, "900 K": -332}, "undoped_seebeck_coefficient_by_axis_microvolt_per_K": {"a": {"600 K": -262, "900 K": -174}, "c": {"600 K": 404, "900 K": 217}}, "undoped_conductivity_over_relaxation_time_1e18_per_ohm_m_s": {"600 K": 0.012, "900 K": 0.23}, "undoped_conductivity_over_relaxation_time_by_axis_1e18_per_ohm_m_s": {"a": {"600 K": 0.014, "900 K": 0.29}, "c": {"600 K": 0.006, "900 K": 0.12}}, "undoped_carriers_of_each_sign_per_cm3": {"600 K": 9.6e+16, "900 K": 2.3e+18}, "fermi_level_above_the_conduction_band_bottom_eV": {"300 K": [-0.05, 0.01, 0.11, 0.32], "600 K": [-0.19, -0.07, 0.07, 0.3], "900 K": [-0.28, -0.18, 0.01, 0.27]}, "conductivity_mass_in_electron_masses": {"300 K": [0.29, 0.3, 0.35, 0.56], "600 K": [0.37, 0.38, 0.42, 0.54], "900 K": [0.44, 0.44, 0.47, 0.54]}, "seebeck_mass_in_electron_masses": {"300 K": [0.62, 0.7, 0.94, 2.2], "600 K": [0.91, 0.92, 1.0, 2.0], "900 K": [1.2, 1.2, 1.3, 1.9]}, "highest_power_factor_over_relaxation_time_1e10_W_per_m_K2_s": {"300 K": 21, "600 K": 62, "900 K": 110}, "doping_at_that_power_factor_per_cm3": {"300 K": 1e+21, "600 K": 1e+21, "900 K": 1e+21}, "seebeck_coefficient_at_that_power_factor_microvolt_per_K": {"300 K": -65, "600 K": -109, "900 K": -143}, "with_a_coefficient_of_at_least_100_microvolt_per_K": {"highest_power_factor_over_relaxation_time_1e10_W_per_m_K2_s": {"300 K": 11}, "doping_at_that_power_factor_per_cm3": {"300 K": 8e+19}, "seebeck_coefficient_at_that_power_factor_microvolt_per_K": {"300 K": -130}}, "gap_of_these_bands_eV": 0.71}, "ground_state": {"method": "r²SCAN+rVV10", "program": "dft", "energy_above_hull_meV_per_atom": 79, "magnetic_order": "none"}, "notes_on_the_results": {"notes": ["The undoped crystal's own electrons and holes change the coefficient by 10 μV/K or more up to 10¹⁹ per cm³ at 900 K, and the second set's often at heavier doping and lower temperature too. Those values hang on the gap, and on giving electrons and holes the same relaxation time. r²SCAN usually makes a gap too narrow. HSE06 gives these bands a gap of 0.97 eV.", "The bands have a gap of 0.71 eV, against a gap of 0.81 eV without spin–orbit coupling.", "Within 0.3 eV of their bottom, the conduction bands have minima at Γ (one valley), at a point near k = (0, 0.09, 1.16) (6 valleys, 0.06 eV higher) and at a point near k = (0.12, 0.12, 0) (6 valleys, 0.25 eV higher). Here k is in the reciprocal axes of the conventional cell. Valleys with a barrier of under 15 meV between them count as one. Where two bands cross, the interpolation can make the crossing look like a valley.", "The sums count the calculated bands' states within 1.2 eV of the band edges, with BoltzTraP2's limit on the Fermi function's argument (fd._FD_XMAX) set to 60. For the second set, our script finds the mean squared velocity at each energy in bins of 0.005 meV, on up to eight randomly shifted k-meshes.", "BoltzTraP2 interpolated the bands from 1,111 k-points that symmetry leaves distinct, and misses further points near the edges by about 1 meV. The crystal's lattice planes lie up to 9.2 Å apart, so each k-point near a band edge was put on a line of 12 across the zone, at right angles to those planes. As a check, the sums were repeated with lines of half as many, and with a Fourier series that is smoother from one line to the next, each time with other random shifts. That changes the given tables of Seebeck coefficients and conductivities by 1% or less, with a coefficient's size taken as at least 86 μV/K and at most 500.", "The undoped values hang on the gap, and the coefficient above all on the assumption that electrons and holes have the same relaxation time. At 600 K they hold only for a perfect crystal, since a real one's defects can outnumber so few carriers. At 300 K so few carriers cross the gap that they aren't given.", "The highest power factor is sought among the dopings of 10¹⁷ to 10²¹ per cm³ that give the coefficient the carriers' own sign, and leave the Fermi level within 0.5 eV of the gap. At 300, 600 and 900 K it is still rising at one of those limits. At 300 K its coefficient is under 100 μV/K in size, so the carriers' own conduction of heat would leave a poor thermoelectric.", "The remaining notes are on the crystal's structure and ground state.", "Another structure of this formula, one from our own calculations in space group P1, lies 77 meV per atom below the crystal.", "At its size, the gap in r²SCAN+rVV10 is typically 20 to 40% too narrow, by our tests, and can be under half the real one."]}, "run_times": {"this_property": ["r²SCAN single point, 2 runs (5 atoms): 5 s (100 k-points) and 8 s (432 k-points) on 4 vCPUs (AMD EPYC).", "r²SCAN single point with band energies, 5 runs (5 atoms, 338 k-points): from 8 s (bands at 12 k-points) to 14 s (bands at 127 k-points) on 4 vCPUs (AMD EPYC), summing to 54 s.", "r²SCAN+SOC single point with band energies, 3 runs (5 atoms, 200 k-points): from 16 s (bands at 49 k-points) to 29 s (bands at 262 k-points) on 16 vCPUs (Intel Xeon), summing to 72 s.", "r²SCAN+SOC single point with band energies (5 atoms, 200 k-points, bands at 13 k-points): 23 s on 4 vCPUs (Intel Xeon).", "r²SCAN+SOC single point with band energies, 3 runs (5 atoms, 200 k-points): from 71 s to 82 s (both of those: bands at 218 k-points) on 4 vCPUs (Intel Xeon), summing to 3.8 min.", "BoltzTraP2, band interpolation and Boltzmann transport, 3 runs (5 atoms, 12 bands): from 36 s to 81 s (both of those: 1,111 irreducible k-points) on 4 vCPUs (AMD EPYC), summing to 3.2 min.", "BoltzTraP2, band interpolation and search for valleys (5 atoms, 12 bands, 464 irreducible k-points): 27 s on 4 vCPUs (Intel Xeon).", "Together these used 55 vCPU-minutes."]}}